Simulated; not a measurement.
{"formula": "ZrNb2N", "space_group": "P4/nmm", "property": "electric field gradients and quadrupole couplings", "method": {"name": "r²SCAN", "program": "dft", "known_error": "In our tests on 74 crystals, 83 quadrupole couplings of various elements lay typically 10% from the measured ones, and within 25% four times in five, though small ones can be far off."}, "notes": ["The gradients are for atoms at rest. Vzz is the tensor's principal value of largest size. A coupling is the size of eQVzz/h, for the isotope's tabulated quadrupole moment Q (Stone, IAEA, INDC(NDS)-0833, 2021). A site's number counts its element's sites in the structure's order."], "caution": "Some of these results are doubtful; see the notes after them.", "structure": {"origin_choice": 2, "cell": {"a": 3.314, "c": 11.199}, "sites": [["Zr", "2c", 0.25, 0.25, 0.0996], ["Nb", "2c", 0.25, 0.25, 0.4256], ["Nb", "2c", 0.25, 0.25, 0.7119], ["N", "2c", 0.25, 0.25, 0.9022]], "relaxed_in": "r²SCAN", "starting_structure": "a calculated one from the Alexandria database"}, "values": {"sites": {"Zr": {"Vzz_1e21_V_per_m2": -6.32, "asymmetry": 0.0, "isotope": "91Zr", "quadrupole_coupling_size_MHz": 26.9, "highest_NQR_line_MHz": 8.07}, "Nb1": {"Vzz_1e21_V_per_m2": 4.03, "asymmetry": 0.0, "Vzz_axis": "along c", "isotope": "93Nb", "quadrupole_coupling_size_MHz": 31.2, "highest_NQR_line_MHz": 5.19}, "Nb2": {"Vzz_1e21_V_per_m2": -8.24, "asymmetry": 0.0, "Vzz_axis": "along c (towards a neighbouring N)", "isotope": "93Nb", "quadrupole_coupling_size_MHz": 63.8, "highest_NQR_line_MHz": 10.6}, "N": {"Vzz_1e21_V_per_m2": -1.83, "asymmetry": 0.0, "isotope": "14N", "quadrupole_coupling_size_MHz": 0.906, "highest_NQR_line_MHz": 0.679}}}, "ground_state": {"method": "r²SCAN", "program": "dft", "energy_above_hull_meV_per_atom": 50, "magnetic_order": "none"}, "notes_on_the_results": {"notes": ["By Löwdin's projections, Nb1's d orbitals hold 4.38 electrons, and dxy + dx²−y² − (dxz + dyz)/2 − dz² is +0.11, with z along the axis of Vzz; Nb2's d orbitals hold 4.22 electrons, and dxy + dx²−y² − (dxz + dyz)/2 − dz² is +0.19, with z along the axis of Vzz. These counts move charge from anions to cations, so they compare only between sites with like neighbours, and to about 0.03 electron. A positive imbalance makes Vzz more positive, but uneven p orbitals, which aren't counted, often outweigh it.", "At Zr and N, a coarser mesh of k-points may change the gradient by up to a quarter, or by 0.04 × 10²¹ V/m² where it is small."]}, "run_times": {"this_property": ["r²SCAN single point with electric field gradients (8 atoms, 3,240 k-points): 12 s on 16 vCPUs (AMD EPYC).", "r²SCAN single point with electric field gradients (8 atoms, 1,536 k-points): 22 s on 4 vCPUs (AMD EPYC).", "r²SCAN single point (8 atoms, 726 k-points): 15 s on 4 vCPUs (AMD EPYC).", "Together these used 5.7 vCPU-minutes."]}}